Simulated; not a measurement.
{"formula": "Ca2Au3In4", "space_group": "Pnma", "property": "Mössbauer parameters", "of": {"nucleus": "197Au"}, "method": {"name": "r²SCAN", "program": "dft", "known_error": "Those of linear gold(I) were 11 to 38% too small, and those of square-planar gold(III) up to 1.9 mm/s off, most of all where the measured one is near zero."}, "notes": ["Spin–orbit coupling is left out, which can move the gradients at and beside Au and In. In our tests it moved some heavy elements' by next to nothing, and Bi's in Bi₂Se₃ by over half.", "Where the asymmetry is near 1, the signs and Vzz's axis say little.", "The line was fitted to shifts from −1.47 to +2.45 mm/s, so one outside that range may be further off."], "structure": {"cell": {"a": 14.773, "b": 4.475, "c": 12.754}, "sites": [["Ca", "4c", 0.018, 0.25, 0.2133], ["Ca", "4c", 0.2905, 0.25, 0.0845], ["Au", "4c", 0.1211, 0.25, 0.4168], ["Au", "4c", 0.1308, 0.25, 0.7471], ["Au", "4c", 0.3761, 0.25, 0.578], ["In", "4c", 0.0051, 0.25, 0.5872], ["In", "4c", 0.0719, 0.25, 0.9603], ["In", "4c", 0.3026, 0.25, 0.3686], ["In", "4c", 0.3208, 0.25, 0.7828]], "relaxed_in": "r²SCAN", "starting_structure": "a measured one from the Crystallography Open Database"}, "values": {"sites": {"Au1": {"isomer_shift_mm_per_s": null, "quadrupole_splitting_mm_per_s": 2.44, "Vzz_1e21_V_per_m2": 22.4, "asymmetry": 0.38, "Vzz_axis": "towards a neighbouring Ca"}, "Au2": {"isomer_shift_mm_per_s": null, "quadrupole_splitting_mm_per_s": -1.58, "Vzz_1e21_V_per_m2": -13.2, "asymmetry": 0.93, "Vzz_axis": "towards a neighbouring In"}, "Au3": {"isomer_shift_mm_per_s": null, "quadrupole_splitting_mm_per_s": 1.23, "Vzz_1e21_V_per_m2": 10.5, "asymmetry": 0.84, "Vzz_axis": "at 77° to its shortest bond (to In)"}}}, "ground_state": {"method": "r²SCAN", "program": "dft", "energy_above_hull_meV_per_atom": 0, "magnetic_order": "none"}, "notes_on_the_results": {"notes": ["The parameters are for atoms at rest. Velocities are for the γ ray of 77.3 keV. The splitting has the sign of eQVzz, for the ground level's tabulated quadrupole moment Q of +547 mb (Stone, IAEA, INDC(NDS)-0833, 2021). A site's number counts its element's sites in the structure's order.", "At Au1 the isomer shift comes out as +4.19 mm/s.", "At Au2 the isomer shift comes out as +4.11 mm/s.", "At Au3 the isomer shift comes out as +4.03 mm/s.", "By Löwdin's projections in the DFT code, Au1's d orbitals hold 9.63 electrons, and dxy + dx²−y² − (dxz + dyz)/2 − dz² is −0.05, with z along the axis of Vzz; Au2's d orbitals hold 9.65 electrons, and dxy + dx²−y² − (dxz + dyz)/2 − dz² is +0.02, with z along the axis of Vzz; Au3's d orbitals hold 9.64 electrons, and dxy + dx²−y² − (dxz + dyz)/2 − dz² is −0.03, with z along the axis of Vzz. These counts move charge from anions to cations, so they compare only between sites with like neighbours, and to about 0.03 electron. A positive imbalance makes Vzz more positive, but uneven p orbitals, which aren't counted, often outweigh it.", "The isomer shift is against a source in Pt, from the density at the nucleus by a straight line that is fitted to the measured shifts of 12 sites. It misses those by nearly a fifth of their range, so the shift isn't given as a value."]}, "run_times": {"this_property": ["r²SCAN single point with electric field gradients (36 atoms, 120 k-points): 37 s on 16 vCPUs (Intel Xeon).", "r²SCAN single point with electric field gradients on a coarser k-mesh as a check (36 atoms, 84 k-points): 1.7 min on 4 vCPUs (Intel Xeon).", "r²SCAN single point (36 atoms, 108 k-points): 86 s on 16 vCPUs (AMD EPYC).", "Together these used 40 vCPU-minutes."]}}